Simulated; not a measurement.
{"formula": "HfV2Se6", "space_group": "C2/m", "property": "band gap", "method": {"name": "HSE06, without phonons or spin–orbit coupling", "program": "dft", "known_error": "In our tests HSE06 left no gap in two magnets that are measured to have one of about 1 eV or more."}, "notes": ["The calculation keeps the crystal's symmetry, so it could miss a gap that needs orbitals or charges to order, or atoms to pair.", "The remaining notes are on the crystal's structure and ground state.", "Without a U, r²SCAN+rVV10 can turn an insulating sulfide or selenide with moments into a metal, as r²SCAN did GaV₄S₈ in our tests, though most such metals had no gap in HSE06 either.", "r²SCAN+rVV10 can give a metal moments that are too large, or that the real one lacks, and can choose the wrong order."], "caution": "Some of these results are doubtful; see the notes after them.", "values": {"band_gap_eV": 0.0}, "structure": {"cell": {"a": 16.188, "b": 3.511, "c": 7.558, "beta": 108.64}, "sites": [["Hf", "2a", 0, 0, 0], ["V", "4i", 0.3246, 0, 0.6554], ["Se", "4i", 0.1726, 0, 0.1024], ["Se", "4i", 0.1662, 0, 0.5768], ["Se", "4i", 0.4947, 0, 0.7394]], "relaxed_in": "r²SCAN+rVV10", "starting_structure": "a calculated one from the Alexandria database"}, "ground_state": {"method": "r²SCAN+rVV10", "program": "dft", "energy_above_hull_meV_per_atom": 50, "band_gap_eV": 0.0, "band_gap_with_spin_orbit_eV": 0.0, "magnetic_order": "ferromagnetic", "kind_of_order_is_decided_in_this_method": false}, "notes_on_the_results": {"notes": ["Neither spin has a gap at the Fermi level in HSE06.", "HSE06's state is the lower of two that were found with the d or f orbitals filled differently, by 8 meV per atom.", "The remaining notes are on the crystal's structure and ground state.", "The magnetic order is undecided, since the lowest states are too close to rank with confidence."]}, "run_times": {"this_property": ["HSE06 single point with band energies, 2 runs (9 atoms, 80 k-points, bands at 11 k-points, spin-polarised): 98 s to 1.8 min each on 16 vCPUs (AMD EPYC).", "PBEsol+U single point, 5 runs (9 atoms, 15 k-points, spin-polarised): 10 to 17 s each on 4 vCPUs (AMD EPYC), summing to 64 s.", "PBEsol+U search for the lowest filling of the orbitals (9 atoms, 15 k-points, spin-polarised, light settings): 95 s on 4 vCPUs (AMD EPYC).", "PBEsol+U single point (9 atoms, 15 k-points, spin-polarised): 8 s on 4 vCPUs (AMD EPYC).", "Together these used 66 vCPU-minutes."]}}